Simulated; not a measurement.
{"formula": "MnBPO4(OH)2", "space_group": "P3_121", "property": "refractive index and optical absorption", "method": {"name": "r²SCAN+U by independent particles, moved to HSE06's gap, without excitons, local fields, phonons or spin–orbit coupling", "program": "dft", "known_error": "We have no test on magnets, and in our tests on 54 other crystals with direct gaps over 1.2 eV, it missed the refractive index measured below the gap by 3% on average."}, "notes": ["In a magnet one shift for all transitions is crude, and those within an ion's own shell, which colour many such crystals, are missing.", "The onsets share the error of HSE06's gap. We have no test on such salts of divalent manganese, and in our tests on ten ionic halides without moments, to which it gave 4 to 6 eV, HSE06 was 1.1 to 2.6 eV narrower than the measured band gap.", "The remaining notes are on the crystal's structure and ground state.", "In our tests on oxides of divalent Mn or Ni, the gap in r²SCAN with a U was mostly too narrow, by up to 1.8 eV.", "r²SCAN+U can choose the wrong magnetic order, or give one to a crystal that really has none."], "caution": "The crystal's structure or ground state is in some doubt; see the notes after the results.", "structure": {"cell": {"a": 7.559, "c": 12.937}, "sites": [["Mn", "3a", 0.1229, 0, "1/3"], ["Mn", "3b", 0.2558, 0, "5/6"], ["H", "6c", 0.0241, 0.6262, 0.267], ["H", "6c", 0.2851, 0.5995, 0.0709], ["B", "6c", 0.2404, 0.5483, 0.5379], ["P", "6c", 0.0881, 0.3334, 0.9014], ["O", "6c", 0.0137, 0.2248, 0.3343], ["O", "6c", 0.0453, 0.4571, 0.4827], ["O", "6c", 0.0773, 0.8658, 0.4899], ["O", "6c", 0.1544, 0.7508, 0.275], ["O", "6c", 0.2087, 0.5852, 0.1341], ["O", "6c", 0.2453, 0.7145, 0.6025]], "relaxed_in": "r²SCAN+U (U = 1.7 eV on Mn)", "starting_structure": "a calculated one from the Materials Cloud three-dimensional crystals database, as copied in the data set Massive Atomic Diversity"}, "values": {"refractive_index_at_long_wavelengths": 1.61, "electronic_permittivity": 2.6, "refractive_index_at_589_nm": 1.63, "refractive_index_at_589_nm_by_polarisation": {"across c": 1.62, "along c": 1.64}, "birefringence_at_long_wavelengths": 0.017, "birefringence_at_589_nm": 0.017, "abbe_number": 78, "onset_of_direct_absorption_at_1_per_μm_eV": 6.55, "onset_above_band_gap_eV": 0.69, "onset_of_direct_absorption_at_10_per_μm_eV": 8.24, "direct_absorption_at_589_nm_per_μm": 0, "efficiency_of_an_ideal_solar_cell_0.5_μm_thick_by_direct_absorption_percent": 0.0}, "ground_state": {"method": "r²SCAN+U", "program": "dft", "energy_above_hull_meV_per_atom": 0, "magnetic_order": "ferrimagnetic", "kind_of_order_is_decided_in_this_method": false}, "notes_on_the_results": {"notes": ["Every transition is moved up by 1.13 eV, which makes the least direct gap 6.02 eV, as in HSE06. The band gap in HSE06 is 5.86 eV, and without a phonon or the flip of a spin nothing is absorbed between the two.", "The transition across r²SCAN+U's least direct gap, at Γ, is forbidden or nearly so: its Kane energy 2|p|²/m is under 0.01 eV. The first transition at that point whose mean Kane energy is 1 eV or more lies 2.03 eV higher.", "Direct absorption that is under 1 per μm, but can still matter in a thick piece, begins at the least direct gap of 6.02 eV.", "The polarisations' onsets lie close together: their spread, from where one reaches 1 per μm to where all do, is 0.06 eV.", "The remaining notes are on the crystal's structure and ground state.", "The magnetic order is undecided, since the lowest states are too close to rank with confidence. Its opposed Mn moments are equal, as in an antiferromagnet, and it counts as ferrimagnetic only because no symmetry relates their sites."]}, "run_times": {"this_property": ["HSE06 single point with band energies (66 atoms, 9 k-points, bands at 4 k-points, spin-polarised): 1.8 min on 32 vCPUs (AMD EPYC).", "r²SCAN+U single point with independent-particle optics (66 atoms, 72 k-points, 370 bands, k·p interpolation between the k-points, spin-polarised): 2.6 min on 16 vCPUs (AMD EPYC).", "r²SCAN+U single point with independent-particle optics (66 atoms, 72 k-points, 1 k-point for the optics, 136 empty bands, spin-polarised): 2.6 min on 16 vCPUs (AMD EPYC).", "Together these used 2.4 vCPU-hours."]}}